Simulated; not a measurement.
{"formula": "MnSb2O6", "space_group": "P4_2/mnm", "property": "relaxed structure and formation energy", "method": {"name": "r²SCAN+U (U = 1.7 eV on Mn)", "program": "dft", "known_error": "On oxides and halides with a U in our tests, it missed measured formation enthalpies by 0.03 eV per atom and volumes by 1% on average. Its competing phases and elements may have used any of our builds. Put on one zero, their energies agreed within 0.13 meV per atom in nine of ten, but about one magnetic run in fifty ended in another state."}, "notes": ["A learned potential took the relaxation's first steps, and DFT finished it. No distortion of lower symmetry was looked for, except any that an order of spins or orbitals brings, so the crystal may be unstable against one.", "The values with spin–orbit coupling rest on a further run, with no atom moved and the spins started along c. All the others leave it out.", "The hull is built from a list of measured and predicted phases of these elements, in the same method. Most of those were relaxed by a learned potential and then loosely by DFT, which in a few left the potential's cell as it was.", "The energies of the metals with a U, and of O₂, F₂ and Cl₂, each have a shift that is fitted to measured formation enthalpies.", "A label such as O1 counts that element's sites, in the structure's order.", "The formation energy is relative to Mn's fitted energy, rhombohedral Sb and O₂'s fitted energy.", "The relaxed crystal is itself among the listed phases, one from the Materials Project.", "Its gap is called direct or indirect in the zone of the magnetic cell, which is twice as large as the crystal's primitive cell and folds its bands.", "In our tests on oxides of divalent Mn or Ni, the gap in r²SCAN with a U was mostly too narrow, by up to 1.8 eV.", "r²SCAN+U can choose the wrong magnetic order, or give one to a crystal that really has none."], "caution": "Some of these results are doubtful; see the notes after them.", "structure": {"cell": {"a": 4.732, "c": 9.423}, "sites": [["Mn", "2a", 0, 0, 0], ["Sb", "4e", 0, 0, 0.3323], ["O", "4f", 0.3151, 0.3151, 0], ["O", "8j", 0.2979, 0.2979, 0.3228]], "relaxed_in": "r²SCAN+U (U = 1.7 eV on Mn)", "before_relaxation": {"source": "a calculated one from the Alexandria database", "space_group": "P4_2/mnm", "cell": {"a": 4.792, "c": 9.545}, "sites": [["Mn", "2a", 0, 0, 0], ["Sb", "4e", 0, 0, 0.3323], ["O", "4f", 0.3147, 0.3147, 0], ["O", "8j", 0.299, 0.299, 0.3239]]}}, "values": {"formation_energy_eV_per_atom": -1.782, "energy_above_hull_meV_per_atom": 9, "band_gap_eV": 0.14, "gap_is_direct": true, "least_direct_gap_eV": 0.14, "density_g_per_cm3": 6.21, "volume_Å3_per_atom": 11.72, "magnetic_order": "antiferromagnetic", "kind_of_order_is_decided_in_this_method": true, "net_moment_μB_per_formula_unit": 0.0, "formation_energy_with_spin_orbit_eV_per_atom": -1.773, "band_gap_with_spin_orbit_eV": 0.15, "dimensions_of_bonding": 3, "is_polar": false, "nearest_neighbours_Å": {"Sb–O": 1.99, "Mn–O": 2.11}, "neighbours": {"Mn": "6 O (2 at 2.11 and 4 at 2.15 Å) [MnO₆ octahedron, angles 78 to 102°]", "Sb": "6 O (2 at 1.99, 2 at 2.00 and 2 at 2.01 Å) [SbO₆ octahedron, angles 76 to 99°]", "O1": "2 Sb at 2.01 Å and 1 Mn at 2.11 Å", "O2": "2 Sb at 1.99 and 2.00 Å and 1 Mn at 2.15 Å"}, "shortest_distances_of_other_pairs_Å": {"Mn–Sb": 3.13, "Sb–Sb": 3.16}, "lowest_mixture_of_other_formulas": [{"formula": "MnSbO4", "space_group": "Cmmm", "share_of_atoms": 0.667, "formation_energy_eV_per_atom": -1.83, "structure_is_by_analogy": true}, {"formula": "SbO2", "space_group": "C2/c", "share_of_atoms": 0.333, "formation_energy_eV_per_atom": -1.597, "structure_is_from": "the Materials Project"}], "energy_above_that_mixture_meV_per_atom": -30}, "measured": ["Measured on Mn(SbO3)2 (P321): band gap 1.78 eV (nanostructure, photoacoustic spectroscopy).", "Measured on MnSb2O6 (trigonal chiral layered, P321): saturation moment per atom 0.5444 μB (powder, in a saturating field, 2.4 K, pulsed-field magnetisation).", "Measured on MnSb2O6 (P321): volume 11.73 Å³/atom (diffraction).", "Measured on MnSb2O6 (P321): volume 11.75 Å³/atom (diffraction)."], "notes_on_the_results": {"notes": ["Through its 6 O, Mn shares edges with 2 Sb, and corners with 8 Sb. Through its 6 O, Sb shares edges with 1 Mn and 1 Sb, and corners with 4 Mn and 4 Sb (Sb–O–Sb 135°).", "The crystal lies 9 meV per atom above another structure of this formula, a measured one (COD 1530956) in space group P321. That structure has a formation energy of −1.791 eV per atom and 11.9 Å³ per atom, and is listed with 27 atoms in its primitive cell. On its own mesh of k-points, that structure's gap is 1.1 eV in r²SCAN+U (a full calculation may find another magnetic order, and a gap that differs by about 1 eV).", "Occupations of the d shells' natural orbitals, out of 1 for each spin, with U = 1.7 eV on Mn: Mn, majority 1.00, 0.99 × 3, 0.98 and minority 0.10, 0.09, 0.03 × 2, 0.01.", "The electrons with a U may settle in several states, and this is the lowest that a search found in this cell.", "Spin–orbit coupling changes the gap by at most a third, and on average narrows the direct gaps by under a third of the least one, so the bands are taken not to be inverted by it. Its band edges weren't searched for again with spin–orbit coupling, so its gap with that may be too wide."]}, "run_times": {"relaxation_and_ground_state": ["The learned potential PET-OMat, first guess at the structure, which DFT may not use (18 atoms): 10 s on 4 vCPUs (AMD EPYC).", "r²SCAN+U single point, 7 runs (spin-polarised): from 23 s (18 atoms, 75 k-points) to 42 s (36 atoms, 12 k-points, light settings) on 4 vCPUs (Intel Xeon), summing to 3.7 min.", "r²SCAN+U single point, 6 runs (spin-polarised): from 12 s (36 atoms, 54 k-points, light settings) to 2.3 min (36 atoms, 216 k-points) on 16 vCPUs, summing to 4.6 min.", "r²SCAN+U search for the lowest filling of the orbitals, 2 runs (spin-polarised, light settings): 47 s (18 atoms, 18 k-points) and 51 s (36 atoms, 12 k-points) on 4 vCPUs (Intel Xeon).", "r²SCAN+U relaxation (18 atoms, 192 k-points, spin-polarised, 5 steps): 27 s on 16 vCPUs (Intel Xeon).", "r²SCAN+U single point with band energies, 3 runs (36 atoms, spin-polarised): from 29 s (32 k-points, bands at 12 k-points) to 3.5 min (216 k-points, bands at 61 k-points) on 16 vCPUs (Intel Xeon), summing to 5.8 min.", "r²SCAN+U+SOC single point with band energies (36 atoms, 32 k-points, bands at 12 k-points): 1.9 min on 16 vCPUs (Intel Xeon).", "Together these used 3.8 vCPU-hours."]}}